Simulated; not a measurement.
{"material": "amorphous Si₇₆Al₂₄ oxide", "family": "silicate glasses and oxynitrides", "design": {"base": "Si", "second": "Al", "second_percent": 24, "third": null, "third_percent": 0, "fourth": null, "fourth_percent": 0, "nitrogen": 0}, "nominal_atomic_percent": {"Al": 8.33, "O": 65.28, "Si": 26.39}, "method": "One cell of this glass, which learned potentials quenched from the melt and DFT then relaxed. One cell's values scatter about the glass's. Springs kept the hot anions from pairing. So fast a quench leaves more disorder than a real glass has, and the composition may really crystallise or unmix. VASP then calculated the cells in r²SCAN+rVV10 at one k-point, without spin. A cell counts as relaxed if no force is over 0.15 eV/Å. A learned potential proposes how the ions follow a strain or a field, and directions in which it slides are pinned. That can leave one cell's modulus a fifth too high. The moduli are Voigt's averages, an upper bound. Neighbours are counted within 1.32 times the cation's usual distance to its three nearest anions, and their means are over the cations. The mean bond length averages each kind of bond's median. The formation energy is from the elements' crystals and molecules, whose runs had their own cutoff and k-meshes, with no correction. The electrons' responses are plain r²SCAN's. The spectrum is of independent electrons on a finer mesh, with the empty bands raised by HSE06's shift. Tauc's line is fitted where α is 30,000 to 200,000 per cm, and no gap is given where it ends well below the cells' lowest transitions. The index is at 633 nm, from ε∞ in a finite field, with that spectrum's dispersion.", "check_against_measurements": {"summary": "Against measurements on dense films and bulk glasses of oxides and oxynitrides, this method's mean error, and its root-mean-square error in a change, were: density 1% low and 5% (45 cases); Young's modulus 18% low and 21% (29 cases); index 1% high and 3% (34 cases); dielectric constant κ 3% low and 37% (76 cases); Tauc gap 13% low and 23% (31 cases, and 1 with no value). Over amorphous materials of all sorts, they were 1% high and 2% for 50 bond lengths, and 1% high and 13% for 53 coordination numbers. No formation energy or thermal conductivity was compared.", "properties": {"density": {"bar": "met", "least_change_taken_as_resolved": "12%"}, "Young's modulus": {"bar": "missed, with an error in a change of 21% (23% among films), against a bar of 11% and 64% for predicting no change", "least_change_taken_as_resolved": "26%"}, "refractive index": {"bar": "missed, with an error in a change of 4.1% among films, against a bar of 3.5% and 19% for predicting no change", "least_change_taken_as_resolved": "7%"}, "dielectric constant κ": {"bar": "missed, with an error in a change of 37% (45% among films), against a bar of 15% and 90% for predicting no change", "least_change_taken_as_resolved": "57%"}, "Tauc gap": {"bar": "missed, with an error in a change of 23%, against a bar of 9% and 39% for predicting no change", "least_change_taken_as_resolved": "26%"}, "mean bond length": {"bar": "missed, with an error in a change of 2.7% among films, against a bar of 2% and 22% for predicting no change", "least_change_taken_as_resolved": "4%"}, "mean coordination number": {"bar": "missed, with an error in a change of 13% (15% among films), against a bar of 10% and 69% for predicting no change", "least_change_taken_as_resolved": "17%"}}}, "atoms_in_the_cell": {"Al": 8, "O": 64, "Si": 26}, "density_g_per_cm3": 2.234, "youngs_modulus_gpa": 65.148, "mean_coordination": 4.0, "mean_bond_length_angstrom": 1.645, "formation_energy_ev_per_atom": -2.959, "static_dielectric_constant": 4.211, "refractive_index": 1.477, "tauc_gap_ev": 6.508, "bulk_modulus_gpa": 40.057, "shear_modulus_gpa": 26.506, "electronic_dielectric_constant": 2.157, "hse06_gap_between_levels_at_gamma_ev": 6.005, "failures": [], "structure_from_the_learned_potential": {"cubic_cell_side_angstrom": 11.403, "positions_angstrom": {"Al": [[0.099, 5.817, 1.03], [7.27, 0.332, 8.901], [7.759, 9.834, 4.823], [5.604, 10.332, 2.939], [2.249, 9.3, 4.549], [2.772, 0.498, 3.815], [10.704, 5.237, 8.04], [11.213, 3.07, 10.958]], "O": [[11.092, 11.174, 6.939], [6.358, 4.438, 5.467], [4.007, 10.284, 9.785], [0.936, 5.103, 7.574], [3.527, 1.448, 9.964], [5.702, 5.673, 10.966], [6.457, 10.994, 4.466], [10.556, 1.174, 1.902], [0.716, 6.825, 11.191], [9.258, 3.061, 11.302], [9.866, 9.702, 8.648], [5.105, 8.685, 3.012], [1.834, 10.949, 5.194], [7.61, 8.628, 3.628], [0.64, 10.656, 1.298], [9.124, 5.127, 4.056], [3.063, 11.216, 0.67], [7.84, 1.115, 0.926], [6.739, 7.404, 1.298], [2.741, 7.887, 9.789], [1.193, 5.815, 4.947], [9.749, 4.985, 6.634], [2.935, 6.504, 6.836], [10.346, 7.112, 5.054], [1.409, 1.748, 6.361], [3.508, 8.76, 5.571], [2.585, 10.203, 3.0], [8.594, 0.414, 7.855], [4.519, 0.287, 3.354], [0.624, 9.314, 10.175], [10.103, 10.949, 11.051], [2.709, 3.995, 5.887], [3.738, 2.393, 7.608], [5.119, 3.558, 9.562], [8.448, 3.344, 2.341], [5.871, 1.228, 8.69], [6.03, 2.37, 3.691], [4.515, 8.372, 7.993], [0.981, 8.311, 4.091], [1.58, 1.545, 3.111], [0.375, 1.473, 11.005], [8.401, 2.779, 4.877], [7.403, 10.83, 10.343], [7.85, 6.614, 5.781], [7.673, 4.393, 9.627], [5.398, 0.6, 0.036], [6.693, 3.392, 0.365], [9.859, 6.54, 8.884], [11.383, 6.363, 2.633], [7.572, 7.255, 10.148], [6.155, 1.73, 5.946], [10.467, 3.994, 9.448], [2.259, 8.674, 0.81], [5.345, 6.878, 6.047], [0.356, 4.188, 0.664], [10.773, 3.101, 3.598], [8.867, 9.936, 6.094], [9.74, 8.375, 10.913], [6.267, 6.347, 3.644], [5.222, 8.219, 10.626], [10.989, 0.732, 4.559], [3.708, 1.551, 5.104], [9.41, 5.721, 11.252], [6.645, 10.352, 1.57]], "Si": [[11.381, 1.637, 3.247], [2.883, 2.452, 6.265], [1.543, 8.129, 10.839], [10.435, 9.629, 10.165], [1.908, 5.361, 6.326], [3.987, 0.147, 10.803], [9.6, 10.656, 7.35], [2.144, 10.139, 1.435], [6.309, 7.172, 11.162], [9.242, 3.575, 3.731], [6.8, 2.948, 5.046], [6.236, 4.252, 10.468], [6.428, 7.764, 2.862], [6.845, 11.353, 0.363], [0.275, 6.886, 4.128], [11.135, 0.376, 0.592], [4.585, 2.149, 8.941], [4.126, 8.678, 9.528], [9.165, 7.055, 10.223], [9.121, 4.39, 10.315], [0.593, 0.451, 5.804], [4.04, 7.649, 6.598], [5.402, 1.109, 4.568], [8.003, 2.686, 0.981], [9.295, 5.957, 5.454], [6.435, 6.052, 5.23]]}}, "structure_relaxed_by_dft": {"cubic_cell_side_angstrom": 11.356, "positions_angstrom": {"Al": [[11.341, 5.788, 0.986], [7.271, 0.356, 8.884], [7.726, 9.779, 4.817], [5.563, 10.247, 2.927], [2.254, 9.271, 4.523], [2.776, 0.509, 3.763], [10.673, 5.188, 8.013], [11.186, 3.031, 10.907]], "O": [[11.072, 11.146, 6.914], [6.35, 4.39, 5.492], [3.965, 10.25, 9.715], [0.94, 5.035, 7.519], [3.508, 1.464, 9.916], [5.668, 5.666, 10.924], [6.409, 10.911, 4.46], [10.506, 1.204, 1.891], [0.678, 6.773, 11.117], [9.223, 3.027, 11.255], [9.835, 9.655, 8.611], [5.07, 8.597, 3.0], [1.831, 10.921, 5.147], [7.575, 8.566, 3.638], [0.594, 10.58, 1.337], [9.044, 5.13, 4.058], [2.986, 11.168, 0.633], [7.796, 1.092, 0.945], [6.741, 7.357, 1.298], [2.738, 7.832, 9.748], [1.125, 5.743, 4.881], [9.702, 4.971, 6.615], [2.838, 6.549, 6.76], [10.286, 7.119, 5.04], [1.416, 1.78, 6.311], [3.535, 8.786, 5.546], [2.596, 10.156, 2.977], [8.61, 0.464, 7.863], [4.515, 0.287, 3.302], [0.63, 9.281, 10.141], [10.05, 10.925, 11.004], [2.751, 4.015, 5.826], [3.743, 2.387, 7.553], [5.096, 3.571, 9.506], [8.425, 3.34, 2.336], [5.868, 1.239, 8.674], [6.048, 2.35, 3.676], [4.513, 8.322, 7.957], [1.006, 8.257, 4.071], [1.586, 1.558, 3.065], [0.417, 1.442, 10.963], [8.407, 2.75, 4.875], [7.368, 10.768, 10.3], [7.793, 6.605, 5.802], [7.655, 4.402, 9.598], [5.353, 0.569, 0.059], [6.664, 3.372, 0.359], [9.847, 6.49, 8.876], [11.249, 6.375, 2.583], [7.553, 7.224, 10.107], [6.149, 1.682, 5.933], [10.44, 3.958, 9.413], [2.236, 8.607, 0.816], [5.274, 6.802, 6.013], [0.314, 4.157, 0.68], [10.755, 3.144, 3.587], [8.817, 9.925, 6.092], [9.701, 8.354, 10.895], [6.258, 6.269, 3.636], [5.213, 8.22, 10.594], [10.948, 0.764, 4.53], [3.708, 1.547, 5.058], [9.407, 5.701, 11.248], [6.621, 10.267, 1.574]], "Si": [[11.346, 1.677, 3.223], [2.897, 2.468, 6.21], [1.529, 8.069, 10.79], [10.394, 9.602, 10.131], [1.881, 5.343, 6.256], [3.946, 0.15, 10.747], [9.58, 10.638, 7.334], [2.11, 10.078, 1.428], [6.288, 7.155, 11.12], [9.212, 3.582, 3.727], [6.803, 2.908, 5.05], [6.211, 4.249, 10.426], [6.41, 7.69, 2.861], [6.807, 11.281, 0.372], [0.241, 6.859, 4.081], [11.089, 0.373, 0.603], [4.573, 2.158, 8.896], [4.11, 8.645, 9.486], [9.143, 7.033, 10.199], [9.101, 4.37, 10.287], [0.603, 0.474, 5.769], [4.009, 7.633, 6.557], [5.394, 1.088, 4.537], [7.97, 2.662, 0.988], [9.242, 5.961, 5.452], [6.401, 5.998, 5.23]]}}, "run_times": ["melt and quench on the learned potential PET-MAD-S 1.6, 6 runs (98 atoms): 2,923 to 3,448 s each on 4 vCPUs (Intel Xeon).", "r²SCAN+rVV10 relaxation in VASP, 6 runs (98 atoms): 267 to 419 s each on 16 vCPUs (AMD EPYC, Intel Xeon).", "r²SCAN response to a field in VASP, 4 runs (98 atoms): 733 to 1,367 s each on 16 vCPUs (AMD EPYC, Intel Xeon).", "r²SCAN+rVV10 force constants in VASP, 4 runs (98 atoms): 367 to 685 s each on 16 vCPUs (AMD EPYC, Intel Xeon).", "r²SCAN+rVV10 elastic constants in VASP, 6 runs (98 atoms): 720 to 1,055 s each on 16 vCPUs (AMD EPYC, Intel Xeon).", "HSE06 levels in VASP, 4 runs (98 atoms): 103 to 165 s each on 16 vCPUs (AMD EPYC, Intel Xeon).", "r²SCAN optical spectrum in VASP, 4 runs (98 atoms): 388 to 696 s each on 16 vCPUs (AMD EPYC, Intel Xeon).", "r²SCAN response to a field in VASP (again, by damped steps, as the Born charges had missed their sum rule), 3 runs (98 atoms): 892 to 2,773 s each on 16 vCPUs (AMD EPYC, Intel Xeon)."]}